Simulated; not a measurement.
{"formula": "Rb4IrSbCl12", "space_group": "P4/mmm", "property": "Mössbauer parameters", "of": {"nucleus": "121Sb"}, "method": {"name": "r²SCAN+rVV10", "program": "dft", "known_error": "In our tests its isomer shifts missed 16 measured ones by 0.5 mm/s on average, and its quadrupole couplings missed 83 measured ones of various elements, three of them Sb's, by 10% in the median."}, "notes": ["The parameters are for atoms at rest. Velocities are for the γ ray of 37.13 keV. The coupling is eQVzz, for the ground level's tabulated quadrupole moment Q of −543 mb (Stone, IAEA, INDC(NDS)-0833, 2021).", "The hyperfine field rests on the calculated magnetic order, leaves out its orbital and dipolar parts, and isn't given as a value. At Sb in Pd₂MnSb it was 15% too large (Phys. Rev. C 13, OSTI 7362589).", "The isomer shift is against InSb, from the density at the nucleus by a straight line that is fitted to the measured shifts of 16 sites. In our tests that line put InSb itself at +0.47 mm/s, and not at zero. How well it ranks similar crystals hasn't been tested.", "Spin–orbit coupling is left out, which can move the gradients at and beside Ir and Sb. In our tests it moved some heavy elements' by next to nothing, and Bi's in Bi₂Se₃ by over half.", "The gradients are those of the magnetic state, whose order, uneven filling of the orbitals or slight distortion can give a site a gradient or an asymmetry that the structure's symmetry forbids.", "The remaining notes are on the crystal's structure and ground state.", "Without a U, r²SCAN+rVV10 can turn an insulating oxide or halide with moments into a metal.", "r²SCAN+rVV10 can give a metal moments that are too large, or that the real one lacks, and can choose the wrong order."], "caution": "The crystal's structure or ground state is in some doubt; see the notes after the results.", "structure": {"cell": {"a": 6.96, "c": 10.012}, "sites": [["Rb", "4i", 0, 0.5, 0.229], ["Ir", "1a", 0, 0, 0], ["Sb", "1d", 0.5, 0.5, 0.5], ["Cl", "2g", 0, 0, 0.2356], ["Cl", "2h", 0.5, 0.5, 0.2572], ["Cl", "4j", 0.2386, 0.2386, 0], ["Cl", "4k", 0.2539, 0.2539, 0.5]], "relaxed_in": "r²SCAN+rVV10", "starting_structure": "a guess, made by putting other elements into another crystal's structure, and relaxing or resizing it with learned potentials"}, "values": {"sites": {"Sb": {"isomer_shift_mm_per_s": 1.67, "quadrupole_coupling_mm_per_s": -0.36, "Vzz_1e21_V_per_m2": 0.82, "asymmetry": 0, "Vzz_axis": "along c (towards a neighbouring Cl)", "contact_hyperfine_field_T": null}}}, "ground_state": {"method": "r²SCAN+rVV10", "program": "dft", "energy_above_hull_meV_per_atom": 0, "magnetic_order": "ferromagnetic"}, "notes_on_the_results": {"notes": ["At Sb the calculation gives a contact hyperfine field of −8.4 T, counted as positive along the crystal's net spin moment.", "By Löwdin's projections, Sb's valence shell holds 1.39 s and 2.17 p electrons, of which the p orbital along the axis of Vzz holds 0.72 electrons, and the two across it 0.72 each on average. These counts move charge from anions to cations, so they compare only between sites with like neighbours, and to about 0.03 electron. In our tests an imbalance of under 0.2 electron followed the gradient poorly. In a few test crystals an s electron was worth about −19 mm/s of shift, and a p electron +1.", "The remaining notes are on the crystal's structure and ground state.", "The ground state's Fermi level lies about 0.5 eV below a gap of about 1.8 eV, with 2 holes between them for every 18 atoms.", "Spin–orbit coupling takes the ground state's density of states at the Fermi level from 0.23 to 0.40 per eV per atom.", "The moments vanish in a run with spin–orbit coupling, so the magnetic order that is given may exist only without it."]}, "run_times": {"this_property": ["r²SCAN+rVV10 single point with electric field gradients, 2 runs (18 atoms, spin-polarised): 40 s (245 k-points) and 88 s (392 k-points) on 16 vCPUs (Intel Xeon).", "r²SCAN+rVV10 single point (18 atoms, 490 k-points, spin-polarised): 99 s on 16 vCPUs (Intel Xeon).", "Together these used 61 vCPU-minutes."]}}